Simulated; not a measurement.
{"material": "amorphous Si₀.₈Hf₀.₂O₂ on SiGe", "family": "amorphous insulators on silicon, germanium and other cubic channels", "design": {"channel": "SiGe", "host": "Si", "guest": "Hf", "share": 0.2, "nitrogen": 0}, "what": "one periodic stack of amorphous Si₀.₈Hf₀.₂O₂ and SiGe(001), with two interfaces", "formula": "Hf9Ge44O106Si80", "method": "A stack is periodic, with two abrupt interfaces on SiGe(001), and has no native oxide, interlayer, hydrogen or fixed charge. The insulator has just enough extra anions to take the electrons of the faces' cut bonds. The channel is an unstrained, ordered cell of eight atoms, and not a random alloy. The insulator was melted and quenched between the faces by the learned potential PET-MAD, with every mass set to 25 u, under restraints that keep the channel whole, its back bonds free of anions, the anions apart and the film unpolarised. Then r²SCAN relaxed it for up to about eight steps at one k-point, with the channel's inner planes held, and lined up the two sides by the potentials at their atoms. The insulator's edges are medians over 6 cells of the glass alone, which PET-MAD quenched and r²SCAN relaxed. They are from PBE0 with 1/ε∞ of exact exchange, in one snapshot of PET-MAD's zero-point and 300 K vibrations. The channel's edges are HSE06's at r²SCAN's lattice, with the valence edge raised as spin–orbit coupling raises r²SCAN's. The code is our DFT code, but for the channel's lattice and spin–orbit shift and the glass's ε∞, which are VASP's.", "check_against_measurements": {"summary": "This method failed its check, against internal photoemission from one group on 12 channels and photoemission from seven groups on silicon. Between channels, a change in the insulator's conduction edge over the channel's valence edge was 0.68 eV off (root mean square), where 0.5 was allowed and predicting no change gives 0.70. A change of insulator was 0.69 eV off for electrons, against 0.64, and 0.87 for holes, against 0.92. Without silica, both were about twice as far off as predicting no change. Against internal photoemission, the conduction edges of insulators other than silica lay 0.5 eV too low on silicon, on average, and 0.5 eV too high on germanium. Barriers for holes were 0.7 eV too high on average, and Al₂O₃'s and HfO₂'s on silicon 0.9 to 2.3 eV too high. Nine of the alloy channels weren't compared, SiGe among them. The channel's gap, which the barrier for electrons subtracts, is unchecked, as are the density, the permittivity and the bonds.", "properties": {}}, "caveats": ["The potential feels no long-range field, and it sets where the ions near the interface end up, and so the interface's dipole. Melting eight pairs again in r²SCAN moved their mean barriers by up to 0.7 eV, and the standard errors leave that out.", "A stack has a gap if r²SCAN gives it over 0.3 eV at its one k-point. The others are averaged in, and the mean is unsound if they are the majority.", "By our own rule, a cell is partly crystallised if its cations' strongest Bragg peak is over half a perfect crystal's. Glassy ones have 0.15 to 0.4 of it, and some lie between.", "The hybrid's gaps of these glasses can miss those of real films by about 2 eV either way. Silica's is 9.9 eV against a measured 8.9 (Afanas'ev and Stesmans, 2000)."], "this_stack": {"electron_barrier_ev": 3.814, "hole_barrier_ev": 4.26, "r2scan_gap_at_one_k_point_ev": 0.325}, "mean_of_all_stacks": {"electron_barrier_ev": 3.393, "hole_barrier_ev": 4.682, "percent_with_a_gap": 90.0}, "partly_crystallised": false, "strongest_bragg_peak_of_the_cations": 0.176, "mean_atom_of_the_channel_faces": {"bonds_to_insulator_anions": 1.938, "bonds_to_insulator_cations": 0.062, "bonds_along_the_face": 0.0, "share_with_under_four_bonds": 0.062}, "largest_force_left_ev_angstrom": 0.128, "quench_ps": 13.8, "structure_from_learned_potential": {"lattice_angstrom": [[11.106, 0.0, 0.0], [0.0, 11.106, 0.0], [0.0, 0.0, 33.46]], "sites_fractional": [["Si", 0.018, 0.0241, 0.4116], ["Ge", 0.2236, 0.2316, 0.4122], ["Si", 0.0426, 0.5646, 0.4268], ["Ge", 0.2587, 0.7571, 0.4064], ["Si", 0.4844, 0.9241, 0.4301], ["Ge", 0.7072, 0.2224, 0.423], ["Si", 0.5166, 0.5129, 0.4115], ["Ge", 0.7292, 0.7217, 0.412], ["Si", 0.1095, 0.3905, 0.3813], ["Ge", 0.3767, 0.1281, 0.3738], ["Si", 0.1195, 0.8827, 0.371], ["Ge", 0.3832, 0.6217, 0.3697], ["Si", 0.6288, 0.3703, 0.3747], ["Ge", 0.8685, 0.1399, 0.377], ["Si", 0.6105, 0.8645, 0.3753], ["Ge", 0.8933, 0.6248, 0.3767], ["Si", 0.0006, 0.2572, 0.3347], ["Ge", 0.2501, 0.0007, 0.3311], ["Si", 0.003, 0.7517, 0.3317], ["Ge", 0.2423, 0.4953, 0.3339], ["Si", 0.5066, 0.2509, 0.3325], ["Ge", 0.7444, 0.0006, 0.3355], ["Si", 0.5032, 0.7482, 0.3298], ["Ge", 0.7533, 0.5007, 0.3339], ["Si", 0.1223, 0.125, 0.2904], ["Ge", 0.3778, 0.375, 0.2904], ["Si", 0.1223, 0.625, 0.2904], ["Ge", 0.3778, 0.875, 0.2904], ["Si", 0.6223, 0.125, 0.2904], ["Ge", 0.8778, 0.375, 0.2904], ["Si", 0.6223, 0.625, 0.2904], ["Ge", 0.8778, 0.875, 0.2904], ["Si", 0.0027, 0.0, 0.2489], ["Ge", 0.2472, 0.25, 0.2489], ["Si", 0.0027, 0.5, 0.2489], ["Ge", 0.2472, 0.75, 0.2489], ["Si", 0.5027, 0.0, 0.2489], ["Ge", 0.7472, 0.25, 0.2489], ["Si", 0.5027, 0.5, 0.2489], ["Ge", 0.7472, 0.75, 0.2489], ["Si", 0.1223, 0.375, 0.2074], ["Ge", 0.3778, 0.125, 0.2074], ["Si", 0.1223, 0.875, 0.2074], ["Ge", 0.3778, 0.625, 0.2074], ["Si", 0.6223, 0.375, 0.2074], ["Ge", 0.8778, 0.125, 0.2074], ["Si", 0.6223, 0.875, 0.2074], ["Ge", 0.8778, 0.625, 0.2074], ["Si", 0.0027, 0.25, 0.166], ["Ge", 0.2472, 0.0, 0.166], ["Si", 0.0027, 0.75, 0.166], ["Ge", 0.2472, 0.5, 0.166], ["Si", 0.5027, 0.25, 0.166], ["Ge", 0.7472, 0.0, 0.166], ["Si", 0.5027, 0.75, 0.166], ["Ge", 0.7472, 0.5, 0.166], ["Si", 0.1223, 0.125, 0.1245], ["Ge", 0.3778, 0.375, 0.1245], ["Si", 0.1223, 0.625, 0.1245], ["Ge", 0.3778, 0.875, 0.1245], ["Si", 0.6223, 0.125, 0.1245], ["Ge", 0.8778, 0.375, 0.1245], ["Si", 0.6223, 0.625, 0.1245], ["Ge", 0.8778, 0.875, 0.1245], ["Si", 0.0019, 0.0025, 0.0837], ["Ge", 0.2426, 0.253, 0.0802], ["Si", 0.0028, 0.5011, 0.0823], ["Ge", 0.2525, 0.7473, 0.0832], ["Si", 0.5011, 0.0033, 0.0853], ["Ge", 0.7644, 0.2305, 0.0845], ["Si", 0.5014, 0.5005, 0.0839], ["Ge", 0.7478, 0.7464, 0.0827], ["Si", 0.1067, 0.3709, 0.0372], ["Ge", 0.3937, 0.1369, 0.0429], ["Si", 0.1331, 0.8873, 0.0456], ["Ge", 0.3839, 0.6259, 0.0401], ["Si", 0.6266, 0.3603, 0.0527], ["Ge", 0.8973, 0.121, 0.0349], ["Si", 0.6114, 0.871, 0.0459], ["Ge", 0.8917, 0.6383, 0.0404], ["Si", 0.9642, 0.3273, 0.9798], ["Ge", 0.2732, 0.0033, 0.0036], ["Si", 0.0435, 0.7577, 0.0002], ["Ge", 0.232, 0.5171, 0.0027], ["Si", 0.5587, 0.2179, 0.0045], ["Ge", 0.7435, 0.9792, 0.0029], ["Si", 0.4721, 0.7868, 0.9995], ["Ge", 0.7606, 0.478, 0.015], ["O", 0.4092, 0.8996, 0.8451], ["O", 0.4281, 0.2774, 0.6957], ["Si", 0.8705, 0.376, 0.8653], ["O", 0.7256, 0.8142, 0.8919], ["Si", 0.4468, 0.3093, 0.7997], ["O", 0.6013, 0.8283, 0.6503], ["O", 0.6605, 0.7974, 0.5328], ["O", 0.0207, 0.8355, 0.9607], ["O", 0.8408, 0.8544, 0.6424], ["O", 0.069, 0.8166, 0.6683], ["O", 0.9669, 0.4766, 0.8794], ["O", 0.0467, 0.5296, 0.5453], ["Si", 0.0472, 0.7284, 0.7059], ["O", 0.8235, 0.4596, 0.6696], ["O", 0.4319, 0.6806, 0.6715], ["O", 0.5643, 0.0582, 0.8867], ["O", 0.7749, 0.3682, 0.9015], ["O", 0.7841, 0.971, 0.5038], ["Si", 0.3361, 0.9458, 0.5864], ["O", 0.6105, 0.5669, 0.9006], ["Si", 0.8669, 0.8866, 0.7571], ["O", 0.2494, 0.2433, 0.6458], ["O", 0.8248, 0.5372, 0.747], ["O", 0.4462, 0.0392, 0.5874], ["O", 0.6902, 0.5319, 0.9705], ["O", 0.8057, 0.1209, 0.6025], ["Si", 0.6964, 0.408, 0.6541], ["Hf", 0.5883, 0.903, 0.8591], ["O", 0.8171, 0.1169, 0.6815], ["O", 0.322, 0.6692, 0.8623], ["O", 0.8221, 0.2856, 0.5446], ["Si", 0.9137, 0.0237, 0.4912], ["O", 0.1238, 0.3061, 0.5698], ["O", 0.9169, 0.019, 0.7453], ["O", 0.0777, 0.7466, 0.5114], ["O", 0.3677, 0.4571, 0.6501], ["O", 0.5317, 0.7142, 0.8407], ["Hf", 0.13, 0.1822, 0.6106], ["O", 0.5413, 0.3022, 0.8882], ["Si", 0.8473, 0.5701, 0.6996], ["Si", 0.0362, 0.2955, 0.7539], ["O", 0.5565, 0.3479, 0.5115], ["O", 0.0156, 0.0145, 0.525], ["O", 0.1355, 0.6481, 0.9962], ["Si", 0.9815, 0.1591, 0.9018], ["O", 0.1464, 0.3044, 0.7206], ["Si", 0.9947, 0.545, 0.9206], ["O", 0.1239, 0.1388, 0.8947], ["O", 0.297, 0.8782, 0.5457], ["Si", 0.8814, 0.2926, 0.5004], ["O", 0.9927, 0.7858, 0.8687], ["O", 0.5682, 0.9206, 0.4703], ["O", 0.4063, 0.9154, 0.6898], ["Si", 0.4559, 0.8186, 0.6575], ["Hf", 0.908, 0.8578, 0.9143], ["O", 0.6608, 0.5651, 0.5348], ["Si", 0.2316, 0.218, 0.7497], ["O", 0.9759, 0.5694, 0.4701], ["O", 0.7231, 0.8858, 0.7462], ["O", 0.9824, 0.2401, 0.6379], ["Si", 0.3753, 0.31, 0.6517], ["Si", 0.2343, 0.1771, 0.9232], ["O", 0.3685, 0.882, 0.9863], ["O", 0.5311, 0.3119, 0.9699], ["O", 0.1123, 0.1915, 0.7789], ["Si", 0.4747, 0.1787, 0.5773], ["O", 0.1621, 0.6477, 0.4311], ["O", 0.8919, 0.6517, 0.9285], ["O", 0.3449, 0.7245, 0.7881], ["O", 0.4963, 0.4931, 0.7159], ["O", 0.7293, 0.6909, 0.6006], ["O", 0.3073, 0.2516, 0.4554], ["Si", 0.3701, 0.9818, 0.7311], ["O", 0.8908, 0.8571, 0.8037], ["O", 0.2405, 0.4332, 0.5154], ["Si", 0.639, 0.9943, 0.7651], ["O", 0.8264, 0.3389, 0.9963], ["Si", 0.4708, 0.5418, 0.6706], ["Si", 0.9831, 0.874, 0.6342], ["Hf", 0.6232, 0.4006, 0.9272], ["Si", 0.8999, 0.5043, 0.788], ["Hf", 0.6441, 0.4699, 0.4867], ["O", 0.4978, 0.9939, 0.7543], ["O", 0.971, 0.224, 0.9462], ["O", 0.7578, 0.7761, 0.4607], ["Hf", 0.4561, 0.553, 0.8662], ["O", 0.3779, 0.2217, 0.5445], ["O", 0.4625, 0.1911, 0.8279], ["O", 0.8884, 0.1625, 0.4795], ["O", 0.4698, 0.4666, 0.4553], ["O", 0.9139, 0.0313, 0.9047], ["O", 0.8651, 0.6724, 0.5342], ["O", 0.9842, 0.459, 0.9601], ["Hf", 0.3795, 0.3362, 0.499], ["O", 0.2149, 0.3205, 0.9344], ["O", 0.6396, 0.1048, 0.9895], ["O", 0.3654, 0.8396, 0.4372], ["O", 0.4476, 0.4339, 0.8241], ["O", 0.7032, 0.1186, 0.7503], ["O", 0.1211, 0.7876, 0.8028], ["O", 0.9889, 0.6017, 0.6928], ["Hf", 0.6975, 0.6905, 0.936], ["Si", 0.9889, 0.7614, 0.8215], ["O", 0.1698, 0.7065, 0.7307], ["Si", 0.5335, 0.3505, 0.7192], ["O", 0.143, 0.5568, 0.9176], ["O", 0.943, 0.7876, 0.7332], ["O", 0.3212, 0.298, 0.7762], ["Si", 0.3906, 0.7616, 0.8326], ["O", 0.6328, 0.5939, 0.4311], ["O", 0.7917, 0.3712, 0.4711], ["Si", 0.9923, 0.6308, 0.5153], ["O", 0.301, 0.1098, 0.7276], ["O", 0.375, 0.8426, 0.6182], ["O", 0.8256, 0.4228, 0.8213], ["O", 0.9448, 0.6271, 0.8091], ["O", 0.9971, 0.0219, 0.6358], ["Si", 0.8342, 0.1297, 0.7293], ["O", 0.0273, 0.8247, 0.592], ["O", 0.7197, 0.3371, 0.6132], ["O", 0.4512, 0.0609, 0.4172], ["O", 0.7739, 0.865, 0.9652], ["O", 0.466, 0.2613, 0.6174], ["O", 0.6143, 0.1805, 0.5639], ["O", 0.3791, 0.4858, 0.9159], ["O", 0.9592, 0.9567, 0.4503], ["O", 0.225, 0.0919, 0.9629], ["O", 0.6538, 0.9759, 0.8124], ["O", 0.5448, 0.7431, 0.9607], ["O", 0.9314, 0.2428, 0.8655], ["Si", 0.8926, 0.128, 0.641], ["Si", 0.6897, 0.8672, 0.4915], ["O", 0.0162, 0.4233, 0.776], ["O", 0.596, 0.5134, 0.6463], ["O", 0.9037, 0.253, 0.7396], ["Hf", 0.1178, 0.8823, 0.5459], ["Si", 0.7302, 0.6818, 0.5523], ["O", 0.55, 0.3123, 0.765], ["Si", 0.7388, 0.2327, 0.5805], ["Si", 0.4831, 0.1745, 0.8759], ["Si", 0.7292, 0.7595, 0.6439], ["O", 0.0178, 0.3412, 0.5015], ["O", 0.758, 0.676, 0.6829], ["O", 0.6522, 0.3267, 0.692], ["O", 0.358, 0.1584, 0.9002], ["Si", 0.1104, 0.4019, 0.5341], ["O", 0.2658, 0.9097, 0.7543], ["O", 0.2065, 0.0181, 0.5942], ["Si", 0.2474, 0.4642, 0.9343], ["Si", 0.2233, 0.779, 0.7688], ["O", 0.1222, 0.115, 0.4276]]}, "structure_after_r2scan": {"lattice_angstrom": [[11.106, 0.0, 0.0], [0.0, 11.106, 0.0], [0.0, 0.0, 33.46]], "sites_fractional": [["Si", 0.0176, 0.0233, 0.4098], ["Ge", 0.2209, 0.233, 0.4108], ["Si", 0.0355, 0.5667, 0.4244], ["Ge", 0.2548, 0.7563, 0.4046], ["Si", 0.4785, 0.9255, 0.4276], ["Ge", 0.7006, 0.2162, 0.422], ["Si", 0.5176, 0.5116, 0.4083], ["Ge", 0.7242, 0.7247, 0.4101], ["Si", 0.1068, 0.3897, 0.3805], ["Ge", 0.3716, 0.1328, 0.3719], ["Si", 0.1177, 0.882, 0.3696], ["Ge", 0.3804, 0.6214, 0.3686], ["Si", 0.6287, 0.3685, 0.3732], ["Ge", 0.8668, 0.1384, 0.3763], ["Si", 0.6064, 0.8649, 0.3739], ["Ge", 0.8882, 0.6285, 0.3757], ["Si", 0.9986, 0.2555, 0.334], ["Ge", 0.2502, 0.0002, 0.3304], ["Si", 0.0017, 0.7511, 0.3306], ["Ge", 0.2402, 0.4934, 0.3331], ["Si", 0.5059, 0.2509, 0.3313], ["Ge", 0.7437, 0.9995, 0.3348], ["Si", 0.501, 0.7472, 0.3288], ["Ge", 0.7522, 0.5004, 0.3331], ["Si", 0.1223, 0.125, 0.2904], ["Ge", 0.3778, 0.375, 0.2904], ["Si", 0.1223, 0.625, 0.2904], ["Ge", 0.3778, 0.875, 0.2904], ["Si", 0.6223, 0.125, 0.2904], ["Ge", 0.8778, 0.375, 0.2904], ["Si", 0.6223, 0.625, 0.2904], ["Ge", 0.8778, 0.875, 0.2904], ["Si", 0.0027, 0.0, 0.2489], ["Ge", 0.2472, 0.25, 0.2489], ["Si", 0.0027, 0.5, 0.2489], ["Ge", 0.2472, 0.75, 0.2489], ["Si", 0.5027, 0.0, 0.2489], ["Ge", 0.7472, 0.25, 0.2489], ["Si", 0.5027, 0.5, 0.2489], ["Ge", 0.7472, 0.75, 0.2489], ["Si", 0.1223, 0.375, 0.2074], ["Ge", 0.3778, 0.125, 0.2074], ["Si", 0.1223, 0.875, 0.2074], ["Ge", 0.3778, 0.625, 0.2074], ["Si", 0.6223, 0.375, 0.2074], ["Ge", 0.8778, 0.125, 0.2074], ["Si", 0.6223, 0.875, 0.2074], ["Ge", 0.8778, 0.625, 0.2074], ["Si", 0.0027, 0.25, 0.166], ["Ge", 0.2472, 0.0, 0.166], ["Si", 0.0027, 0.75, 0.166], ["Ge", 0.2472, 0.5, 0.166], ["Si", 0.5027, 0.25, 0.166], ["Ge", 0.7472, 0.0, 0.166], ["Si", 0.5027, 0.75, 0.166], ["Ge", 0.7472, 0.5, 0.166], ["Si", 0.1223, 0.125, 0.1245], ["Ge", 0.3778, 0.375, 0.1245], ["Si", 0.1223, 0.625, 0.1245], ["Ge", 0.3778, 0.875, 0.1245], ["Si", 0.6223, 0.125, 0.1245], ["Ge", 0.8778, 0.375, 0.1245], ["Si", 0.6223, 0.625, 0.1245], ["Ge", 0.8778, 0.875, 0.1245], ["Si", 0.0092, 0.0008, 0.0828], ["Ge", 0.2442, 0.2519, 0.0798], ["Si", 0.002, 0.5012, 0.0808], ["Ge", 0.251, 0.7486, 0.0828], ["Si", 0.501, 0.0044, 0.0849], ["Ge", 0.7515, 0.2438, 0.0855], ["Si", 0.4991, 0.5017, 0.0833], ["Ge", 0.7496, 0.7453, 0.0821], ["Si", 0.1115, 0.372, 0.0357], ["Ge", 0.3911, 0.1334, 0.0412], ["Si", 0.1332, 0.8837, 0.0421], ["Ge", 0.3811, 0.6263, 0.0392], ["Si", 0.6189, 0.3647, 0.0482], ["Ge", 0.8641, 0.1048, 0.0433], ["Si", 0.6128, 0.8714, 0.0462], ["Ge", 0.8883, 0.6364, 0.0371], ["Si", 0.9718, 0.3267, 0.9787], ["Ge", 0.279, 0.9949, 0.0013], ["Si", 0.0396, 0.755, 0.9976], ["Ge", 0.2318, 0.5187, 1.0], ["Si", 0.5487, 0.2203, 0.0017], ["Ge", 0.7296, 0.9843, 0.9997], ["Si", 0.4777, 0.7815, 0.9999], ["Ge", 0.7636, 0.4705, 0.0113], ["O", 0.4037, 0.8949, 0.8461], ["O", 0.4222, 0.2765, 0.6873], ["Si", 0.8656, 0.3712, 0.8619], ["O", 0.7149, 0.811, 0.8904], ["Si", 0.4321, 0.3092, 0.7914], ["O", 0.6037, 0.8308, 0.6454], ["O", 0.6575, 0.8024, 0.5306], ["O", 0.0144, 0.8328, 0.958], ["O", 0.8457, 0.8491, 0.6385], ["O", 0.0701, 0.8183, 0.6672], ["O", 0.9489, 0.4801, 0.8778], ["O", 0.0295, 0.527, 0.5423], ["Si", 0.0412, 0.7255, 0.7032], ["O", 0.8204, 0.4562, 0.6655], ["O", 0.4345, 0.6796, 0.6638], ["O", 0.562, 0.0677, 0.8784], ["O", 0.7623, 0.3512, 0.8951], ["O", 0.7785, 0.9768, 0.4997], ["Si", 0.3408, 0.9491, 0.5803], ["O", 0.6021, 0.5592, 0.8962], ["Si", 0.8522, 0.8775, 0.7529], ["O", 0.2457, 0.2488, 0.6363], ["O", 0.8227, 0.5345, 0.7428], ["O", 0.4511, 0.0418, 0.5814], ["O", 0.7003, 0.5107, 0.9636], ["O", 0.8017, 0.1139, 0.5973], ["Si", 0.6951, 0.4041, 0.6487], ["Hf", 0.5826, 0.9041, 0.8562], ["O", 0.8137, 0.1068, 0.6762], ["O", 0.3153, 0.6608, 0.8583], ["O", 0.8274, 0.2803, 0.5404], ["Si", 0.9124, 0.0197, 0.4882], ["O", 0.1095, 0.2974, 0.5621], ["O", 0.9021, 0.0108, 0.7421], ["O", 0.0952, 0.7389, 0.5089], ["O", 0.3659, 0.4593, 0.6419], ["O", 0.5246, 0.7087, 0.8369], ["Hf", 0.1237, 0.1789, 0.6045], ["O", 0.5269, 0.3122, 0.8787], ["Si", 0.8438, 0.5672, 0.6953], ["Si", 0.0254, 0.2868, 0.7474], ["O", 0.5408, 0.3826, 0.5175], ["O", 0.0115, 0.0055, 0.5228], ["O", 0.1334, 0.6474, 0.9912], ["Si", 0.9824, 0.1579, 0.9006], ["O", 0.1309, 0.2946, 0.7124], ["Si", 0.9872, 0.5441, 0.9187], ["O", 0.1236, 0.1323, 0.894], ["O", 0.3013, 0.8845, 0.5391], ["Si", 0.8794, 0.2889, 0.4956], ["O", 0.9765, 0.7842, 0.8653], ["O", 0.5618, 0.9243, 0.4679], ["O", 0.4017, 0.9117, 0.6833], ["Si", 0.4577, 0.8184, 0.651], ["Hf", 0.8986, 0.86, 0.9127], ["O", 0.6929, 0.5716, 0.5276], ["Si", 0.2205, 0.2119, 0.7411], ["O", 0.9667, 0.5797, 0.4676], ["O", 0.7092, 0.877, 0.7409], ["O", 0.9767, 0.2357, 0.6325], ["Si", 0.3726, 0.3125, 0.6433], ["Si", 0.236, 0.174, 0.9211], ["O", 0.3792, 0.878, 0.9834], ["O", 0.5193, 0.3034, 0.9639], ["O", 0.1044, 0.1828, 0.7713], ["Si", 0.4761, 0.181, 0.57], ["O", 0.1582, 0.645, 0.4285], ["O", 0.8859, 0.6523, 0.9271], ["O", 0.3353, 0.7351, 0.7859], ["O", 0.4926, 0.4904, 0.7084], ["O", 0.7312, 0.6911, 0.5966], ["O", 0.3018, 0.2584, 0.4542], ["Si", 0.3593, 0.9771, 0.7241], ["O", 0.873, 0.8449, 0.7994], ["O", 0.2298, 0.4397, 0.5132], ["Si", 0.6253, 0.986, 0.7595], ["O", 0.8408, 0.3267, 0.0007], ["Si", 0.4702, 0.5404, 0.6631], ["Si", 0.9882, 0.87, 0.6311], ["Hf", 0.6137, 0.3908, 0.9219], ["Si", 0.8987, 0.4991, 0.7835], ["Hf", 0.6419, 0.4716, 0.4844], ["O", 0.4838, 0.9868, 0.7493], ["O", 0.9712, 0.2204, 0.9457], ["O", 0.7515, 0.7798, 0.4586], ["Hf", 0.4481, 0.5434, 0.8602], ["O", 0.3773, 0.2183, 0.5372], ["O", 0.4455, 0.1923, 0.8204], ["O", 0.8955, 0.159, 0.4753], ["O", 0.4706, 0.4588, 0.4512], ["O", 0.9104, 0.0325, 0.9014], ["O", 0.8774, 0.7058, 0.5321], ["O", 0.9733, 0.458, 0.958], ["Hf", 0.3722, 0.3484, 0.4971], ["O", 0.2124, 0.3167, 0.9329], ["O", 0.634, 0.11, 0.9859], ["O", 0.3607, 0.8402, 0.4352], ["O", 0.43, 0.4353, 0.815], ["O", 0.6886, 0.1096, 0.7434], ["O", 0.1084, 0.7971, 0.7997], ["O", 0.9843, 0.6009, 0.6873], ["Hf", 0.6932, 0.6744, 0.9308], ["Si", 0.9781, 0.7587, 0.8181], ["O", 0.1586, 0.6997, 0.7302], ["Si", 0.5268, 0.3473, 0.7119], ["O", 0.1349, 0.5485, 0.9142], ["O", 0.9314, 0.782, 0.7287], ["O", 0.3096, 0.2963, 0.7663], ["Si", 0.3844, 0.759, 0.8309], ["O", 0.631, 0.5939, 0.4287], ["O", 0.7785, 0.3583, 0.4675], ["Si", 0.9929, 0.6375, 0.5128], ["O", 0.2928, 0.1059, 0.7186], ["O", 0.3808, 0.8435, 0.611], ["O", 0.8261, 0.4166, 0.8171], ["O", 0.9475, 0.6207, 0.8047], ["O", 0.9968, 0.0187, 0.6302], ["Si", 0.8224, 0.121, 0.7244], ["O", 0.0407, 0.8187, 0.5902], ["O", 0.722, 0.3325, 0.6082], ["O", 0.445, 0.0616, 0.4141], ["O", 0.7715, 0.8853, 0.9614], ["O", 0.4658, 0.2653, 0.6096], ["O", 0.6155, 0.1839, 0.5558], ["O", 0.3709, 0.4814, 0.9107], ["O", 0.9595, 0.9514, 0.4479], ["O", 0.2376, 0.0879, 0.9604], ["O", 0.6403, 0.9673, 0.8069], ["O", 0.5557, 0.7292, 0.9631], ["O", 0.9398, 0.2452, 0.8642], ["Si", 0.889, 0.1219, 0.636], ["Si", 0.6834, 0.8719, 0.4889], ["O", 0.011, 0.4151, 0.7697], ["O", 0.5956, 0.5089, 0.6394], ["O", 0.8913, 0.2447, 0.735], ["Hf", 0.1226, 0.8791, 0.5427], ["Si", 0.7401, 0.6932, 0.5484], ["O", 0.539, 0.3092, 0.7579], ["Si", 0.7395, 0.2287, 0.5753], ["Si", 0.4738, 0.1797, 0.868], ["Si", 0.7304, 0.7587, 0.6399], ["O", 0.0109, 0.3492, 0.4939], ["O", 0.7531, 0.6722, 0.6785], ["O", 0.6473, 0.3216, 0.6858], ["O", 0.3544, 0.1609, 0.8948], ["Si", 0.0981, 0.4029, 0.5294], ["O", 0.2513, 0.9077, 0.7463], ["O", 0.2102, 0.0183, 0.5894], ["Si", 0.243, 0.4613, 0.9319], ["Si", 0.2117, 0.7823, 0.7662], ["O", 0.1235, 0.1118, 0.4256]]}, "definitions": "The barrier for holes is the channel's valence edge less the insulator's, and that for electrons is the insulator's conduction edge less the channel's. By our own rule, the glass's valence edge passes over one filled level for every 20 anions, which in oxides usually puts it 0.2 to 0.7 eV under the highest, and with nitrogen can put it further. Its conduction edge passes over up to as many empty levels that are spread over fewer than ten atoms.", "run_times": ["r²SCAN and HSE06 on the channel's crystal in our DFT code (8 atoms): 40 s on 16 vCPUs (AMD EPYC).", "melt, quench and vibrations of the glass with PET-MAD, 6 runs (105 atoms): 878 to 936 s each on 4 vCPUs (Intel Xeon).", "r²SCAN relaxation of the glass in our DFT code, 6 runs (105 atoms): 92 to 231 s each on 16 vCPUs (AMD EPYC, Intel Xeon).", "levels of the glass in our DFT code, once with HSE06 and twice with dielectric-dependent PBE0, 6 runs (105 atoms): 227 to 608 s each on 16 vCPUs (AMD EPYC, Intel Xeon).", "melt and quench of the insulator on the channel with PET-MAD, 10 runs (239 atoms): 597 to 1,427 s each on 16 vCPUs (AMD EPYC, Intel Xeon).", "r²SCAN relaxation of the stack in our DFT code, 10 runs (239 atoms): 244 to 1,088 s each on 16 vCPUs (AMD EPYC, Intel Xeon)."]}